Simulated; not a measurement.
{"formula": "BiCoO3", "space_group": "P4mm", "property": "band gap and magnetic moments under pressure", "method": {"name": "r²SCAN+U (U = 2.3 eV on Co), from cells of slightly less and more volume with the shape and atoms relaxed, at 0 K", "program": "dft", "known_error": "In our tests of r²SCAN on nine mostly stiff crystals without moments, the gap's dE/d ln V was on average 1.0 eV from the measured one and its dE/dP 7 meV per GPa, though a soft crystal's error per GPa can be many times that, and those tests say nothing of a magnet's slopes."}, "notes": ["The slopes leave out spin–orbit coupling, which can change them.", "The remaining notes are on the crystal's structure and ground state.", "In our tests on oxides, the gap in r²SCAN with a U missed measured ones by 0.5 eV on average, and was about as often too wide as too narrow.", "With spin–orbit coupling a gap in r²SCAN+U is usually too narrow, so it needn't be nearer the real one than the gap without.", "r²SCAN+U can choose the wrong magnetic order, or give one to a crystal that really has none."], "caution": "Some of these results are doubtful; see the notes after them.", "structure": {"cell": {"a": 3.723, "c": 4.76}, "sites": [["Bi", "1a", 0, 0, 0], ["Co", "1b", 0.5, 0.5, 0.4265], ["O", "1b", 0.5, 0.5, 0.7932], ["O", "2c", 0.5, 0, 0.2711]], "relaxed_in": "r²SCAN+U (U = 2.3 eV on Co)", "starting_structure": "a calculated one from the Alexandria database"}, "values": {"gap_slope_with_pressure_meV_per_GPa": null, "gap_slope_with_log_volume_eV": null, "least_direct_gap_slope_with_log_volume_eV": 1.24, "log_moment_slope_with_log_volume": 0.2, "hydrostatic_bulk_modulus_GPa": 82.6}, "ground_state": {"method": "r²SCAN+U", "program": "dft", "energy_above_hull_meV_per_atom": 42, "band_gap_eV": 2.12, "band_gap_with_spin_orbit_eV": 1.86, "magnetic_order": "antiferromagnetic"}, "notes_on_the_results": {"notes": ["With 2% less and more volume (steps of 0.02 in ln V), and the shape and atoms relaxed, in the same magnetic order, the pressure changes by +1.74 and −1.56 GPa, which is a bulk modulus of 82.6 GPa. Each 1% of volume changes a by 0.19% and c by 0.62%.", "The r²SCAN+U gap changes by +3 meV when squeezed and by +6 meV when stretched. Those make no single slope. The squeezed side alone gives a dE/d ln V of −0.15 eV and the stretched side 0.31, and neither counts as a result.", "The least direct gap changes by −25 meV when squeezed and by +24 meV when stretched, so its dE/d ln V is 1.24 eV and its dE/dP is −15.1 meV per GPa.", "The integral of the spin density's size, which is 0.73 μB per atom, changes by −0.41% when squeezed and by +0.41% when stretched, so d ln m/d ln V is 0.20."]}, "run_times": {"this_property": ["r²SCAN+U relaxation in a fixed cell, 5 runs (10 atoms, 288 k-points, spin-polarised): from 7 s (1 step) to 31 s (5 steps) on 16 vCPUs, summing to 1.7 min.", "r²SCAN+U single point with band energies, 3 runs (10 atoms, 288 k-points, bands at 24 k-points, spin-polarised): 34 to 56 s each on 4 vCPUs (Intel Xeon), summing to 2.1 min.", "Together these used 35 vCPU-minutes."]}}